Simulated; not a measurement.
{"formula": "Ag4Mn3Te8", "space_group": "R-3m", "property": "Bader charges", "method": {"name": "r²SCAN+rVV10, with Bader's analysis of the density", "program": "our DFT code", "known_error": "In our tests on over 100 crystals, our DFT code's and VASP's mean charges of an element differed by 0.01 e in the median, and by about 0.3 e at most, in perchlorates, where our DFT code's match a calculation with all the electrons."}, "notes": ["Sites are numbered by element in the order of the structure's list, and are given only where an element's atoms differ by 0.05 e or more.", "A Bader charge is not an oxidation state: in a salt it's usually smaller, and in an alloy it also counts how the atoms share the space.", "Our own script averages the atoms' charges, and gives any maximum of the density on a bond between two like atoms of a non-metal or metalloid to those atoms.", "Electrons between the atoms, as in an electride, count as an atom's unless the density has a maximum there.", "The values leave out spin–orbit coupling.", "The remaining notes are on the crystal's structure and ground state.", "r²SCAN+rVV10 can give a metal moments that are too large, or that the real one lacks, and can choose the wrong order."], "values": {"mean_charges_e": {"Ag": 0.16, "Mn": 0.94, "Te": -0.43}, "charges_of_unlike_sites_e": {"Ag1": 0.18, "Ag2": 0.19, "Ag3": 0.13, "Te1": -0.5, "Te2": -0.41}, "mean_basin_volumes_Å3": {"Ag": 21.7, "Mn": 12.8, "Te": 34.1}}, "structure": {"cell": {"a": 8.108, "c": 20.969}, "sites": [["Ag", "3a", 0, 0, 0], ["Ag", "3b", 0, 0, 0.5], ["Ag", "6c", 0, 0, 0.3648], ["Mn", "9d", 0.5, 0, 0.5], ["Te", "6c", 0, 0, 0.2371], ["Te", "18h", 0.1545, 0.8455, 0.0902]], "relaxed_in": "r²SCAN+rVV10", "starting_structure": "a calculated one from the Alexandria database"}, "ground_state": {"method": "r²SCAN+rVV10", "program": "our DFT code", "energy_above_hull_meV_per_atom": 45, "magnetic_order": "ferromagnetic"}, "run_times": {"this_property": ["Our DFT code, r²SCAN+rVV10 single point with Bader charges (15 atoms, 6×6×6 k-mesh, spin-polarised): 92 s on 16 vCPUs (Intel Xeon)."]}}